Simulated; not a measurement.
{"formula": "RbSnGeTe3", "space_group": "Cmcm", "property": "orbital make-up of the electronic states", "method": {"name": "r²SCAN+rVV10, with Löwdin's projections of the states", "program": "our DFT code", "known_error": "In our tests on 61 crystals, our DFT code and VASP agreed within 0.05 eV on a centre and 1 point on a share nine times in ten, but another choice of orbitals often changes a share by 10 to 60% of itself, and typically moves a centre by 0.1 eV, or by 0.3 for an early metal's d and 0.7 for a metal's p."}, "notes": ["Our DFT code projects the states on free atoms' orbitals, made orthogonal by Löwdin's method, and our own script averages over energy, so counts and shares are approximate.", "A shell's centre is the mean energy of the middle 80% of its filled states, over all its element's atoms, and its marks are the means around their 10% and 90% points. Its count includes its share of the bonds, so a formally empty shell has one too.", "Energies are from the Fermi level, and states are counted down to −17 eV. A shell may have gaps between its marks, so its centre is a mean and needn't be a level. Weight in a distant band can pull a mark far out, and the centre too.", "Densities of states are of both spins, and are converged to about 5%, except beside narrow peaks and in dips. Those at the Fermi level are averaged over about 0.1 eV, so beside a steep edge they take in its tail.", "The empty d shell of Rb isn't projected on, though those of Ca, Sr and Ba are. So the other atoms' figures take in part of that weight, and can read up to about a fifth higher than they would beside one of those three.", "The rest of the states lies in shells that aren't named, such as most elements' outer s, or in no orbital, as between the atoms. Most metals' empty p shells aren't projected on, so their neighbours' counts and shares take in part of that weight.", "These states are calculated without spin–orbit coupling, which would split Rb 4p, Sn 5p and Te 5p."], "values": {"filled_shells": {"Rb 4p": {"electrons_per_atom": 6.0, "centre_eV": -11.9, "lower_mark_eV": -12.1, "upper_mark_eV": -11.5}, "Sn 5s": {"electrons_per_atom": 1.9, "centre_eV": -6.18, "lower_mark_eV": -9.0, "upper_mark_eV": -0.8}, "Sn 5p": {"electrons_per_atom": 1.9, "centre_eV": null, "lower_mark_eV": null, "upper_mark_eV": -1.9}, "Ge 4s": {"electrons_per_atom": 1.6, "centre_eV": -8.75, "lower_mark_eV": -12.9, "upper_mark_eV": -2.8}, "Ge 4p": {"electrons_per_atom": 2.4, "centre_eV": null, "lower_mark_eV": null, "upper_mark_eV": -1.8}, "Te 5s": {"electrons_per_atom": 1.8, "centre_eV": -11.28, "lower_mark_eV": -12.8, "upper_mark_eV": -7.1}, "Te 5p": {"electrons_per_atom": 4.4, "centre_eV": -2.7, "lower_mark_eV": -5.8, "upper_mark_eV": -1.1}}, "states_at_the_fermi_level_per_eV_per_atom": 0.17, "mean_states_per_eV_per_atom_in_ranges_from_the_fermi_level": {"−1.5 to 0 eV": 0.36, "−0.3 to 0 eV": 0.22, "0 to 0.3 eV": 0.16, "0 to 1.5 eV": 0.2}, "shares_at_the_fermi_level_percent": {"Te 5p": 60, "Ge 4s": 15, "Sn 5s": 8, "Ge 4p": 7, "Sn 5p": 4, "Te 5s": 2, "the rest": 5}, "states_at_the_fermi_level_per_eV_per_atom_of_its_element": {"Sn 5s": 0.085, "Sn 5p": 0.037, "Ge 4s": 0.15, "Ge 4p": 0.069, "Te 5s": 0.007, "Te 5p": 0.2}}, "structure": {"cell": {"a": 4.918, "b": 14.697, "c": 11.864}, "sites": [["Rb", "4c", 0, 0.2533, 0.25], ["Sn", "4a", 0, 0, 0], ["Ge", "4c", 0, 0.5267, 0.25], ["Te", "4c", 0, 0.9412, 0.25], ["Te", "8f", 0, 0.3672, 0.5693]], "relaxed_in": "r²SCAN+rVV10", "starting_structure": "a calculated one from the Open Quantum Materials Database"}, "ground_state": {"method": "r²SCAN+rVV10", "program": "our DFT code", "energy_above_hull_meV_per_atom": 42, "magnetic_order": "none"}, "notes_on_the_results": {"notes": ["Part of Sn 5p lies far down, among the s bands, which pull its lower mark down to −10.7 eV, and can pull its centre too, which comes out at −3.86 eV, so neither is given as a value.", "Part of Ge 4p lies far down, among the s bands, which pull its lower mark down to −11.5 eV, and can pull its centre too, which comes out at −4.63 eV, so neither is given as a value.", "Within 1.5 eV of the Fermi level the density of states, per eV and atom and averaged over about 0.1 eV, is highest (0.81) at −1.40 eV. Within 1.5 eV of the Fermi level it is lowest (0.098) at +1.05 eV."]}, "run_times": {"this_property": ["Our DFT code, r²SCAN+rVV10 single point with density of states (12 atoms, 192 k-points, 1,176-point k-mesh for the density of states): 2.0 min on 16 vCPUs (Intel Xeon)."]}}